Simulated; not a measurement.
{"formula": "MgCo4In6", "space_group": "I-42m", "property": "relaxed structure and formation energy", "method": {"name": "r²SCAN", "program": "dft", "known_error": "On magnetic metals in our tests, it missed measured formation enthalpies by 0.08 eV per atom and volumes by 2% on average. Its competing phases and elements may have used any of our builds. Put on one zero, their energies agreed within 0.13 meV per atom in nine of ten, but about one magnetic run in fifty ended in another state."}, "notes": ["A learned potential took the relaxation's first steps, and DFT finished it. No distortion of lower symmetry was looked for, except any that an order of spins or orbitals brings, so the crystal may be unstable against one.", "The hull is built from a list of measured and predicted phases of these elements, in the same method. Most of those were relaxed by a learned potential and then loosely by DFT, which in a few left the potential's cell as it was.", "In our tests the cohesive energies of 22 transition metals missed by 0.4 eV per atom on average, and a compound carries its elements' errors in proportion.", "The states at the Fermi level are averaged over about 0.1 eV.", "A label such as In1 counts that element's sites, in the structure's order.", "The formation energy is relative to hcp Mg, ferromagnetic fcc Co (lower in r²SCAN than its usual form) and tetragonal In.", "Our list of phases has no other structure of this formula, so none was compared.", "r²SCAN puts the magnetic metals Cr, Fe and Co too low in energy beside many of their compounds, so one that has been made can seem unstable, most of all where that element is among its competing phases. In our tests, the formation energies of CoSb, Co₂P, Zr₂Co, HfCo₂, FeGe, FeSi and Cr₃Si lay about 0.1 to 0.2 eV per atom above measured ones, but those of Pt's alloys with Cr or Fe (CrPt₃, FePt, FePt₃ and Fe₃Pt) lay about as far below.", "r²SCAN can give a metal moments that are too large, or that the real one lacks, and can choose the wrong order."], "caution": "Some of these results are doubtful; see the notes after them.", "values": {"formation_energy_eV_per_atom": 0.022, "energy_above_hull_meV_per_atom": 65, "cohesive_energy_eV_per_atom": 3.16, "band_gap_eV": 0.0, "states_at_fermi_level_per_eV_per_atom": 0.24, "unenhanced_sommerfeld_coefficient_mJ_per_K2_per_mol_of_atoms": 0.56, "density_g_per_cm3": 7.36, "volume_Å3_per_atom": 19.46, "magnetic_order": "antiferromagnetic", "kind_of_order_is_decided_in_this_method": true, "net_moment_μB_per_formula_unit": 0.0, "dimensions_of_bonding": 3, "is_polar": false, "nearest_neighbours_Å": {"Co–Co": 2.36, "Co–In": 2.59, "Mg–In": 3.12}, "neighbours": {"Mg": "8 In (4 at 3.12 and 4 at 3.33 Å) and 4 Co at 3.32 Å", "Co": "2 Co at 2.36 Å, 6 In at 2.59 to 2.76 Å and 1 Mg at 3.32 Å [1 more Co at 2.90 Å]", "In1": "4 Co at 2.59 Å, 4 In at 3.28 Å and 2 Mg at 3.33 Å", "In2": "4 Co (1 at 2.61, 2 at 2.72 and 1 at 2.76 Å), 1 Mg at 3.12 Å and 3 In (2 at 3.28 and 1 at 3.32 Å)"}, "lowest_mixture_of_other_formulas": [{"formula": "MgCo2In5", "space_group": "P4_2/m", "share_of_atoms": 0.727, "formation_energy_eV_per_atom": -0.057, "structure_is_by_analogy": true}, {"formula": "Co", "share_of_atoms": 0.151}, {"formula": "CoIn3", "space_group": "P4_2/mnm", "share_of_atoms": 0.121, "formation_energy_eV_per_atom": -0.011, "structure_is_from": "the Materials Project"}], "energy_above_that_mixture_meV_per_atom": 65}, "structure": {"cell": {"a": 6.669, "c": 9.625}, "sites": [["Mg", "2a", 0, 0, 0], ["Co", "8i", 0.1539, 0.1539, 0.4396], ["In", "4c", 0, 0.5, 0], ["In", "8i", 0.1762, 0.1762, 0.7255]], "relaxed_in": "r²SCAN", "before_relaxation": {"source": "a calculated one from the Alexandria database", "space_group": "I-42m", "cell": {"a": 6.675, "c": 9.665}, "sites": [["Mg", "2a", 0, 0, 0], ["Co", "8i", 0.1532, 0.1532, 0.4384], ["In", "4c", 0, 0.5, 0], ["In", "8i", 0.1782, 0.1782, 0.7256]]}}, "notes_on_the_results": {"notes": ["In its magnetic order, a distortion strains the crystal by up to 0.6% and shifts atoms by up to 0.03 Å, which is averaged out in the structure that is given.", "It has no gap, as the valence and conduction bands overlap, by at least 0.28 eV."]}, "run_times": {"relaxation_and_ground_state": ["The learned potential PET-OMat, first guess at the structure, which DFT may not use (11 atoms): 8 s on 4 vCPUs (AMD EPYC).", "r²SCAN single point, 6 runs (11 atoms): from 27 s (200 k-points, light settings) to 79 s (200 k-points, spin-polarised, light settings) on 4 vCPUs (Intel Xeon), summing to 4.7 min.", "r²SCAN single point, 14 runs (spin-polarised): from 12 s (22 atoms, 100 k-points, light settings) to 74 s (11 atoms, 200 k-points, light settings) on 16 vCPUs, summing to 8.5 min.", "r²SCAN relaxation, 7 runs (spin-polarised): from 23 s (11 atoms, 432 k-points, 4 steps) to 4.1 min (44 atoms, 50 k-points, 6 steps) on 16 vCPUs, summing to 9.8 min.", "r²SCAN single point with band energies, 2 runs (22 atoms, 216 k-points, spin-polarised): 1.9 min (bands at 25 k-points) and 2.6 min (bands at 109 k-points) on 16 vCPUs (Intel Xeon).", "Together these used 6.4 vCPU-hours."]}}